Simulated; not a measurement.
{"formula": "AlSb", "crystal": "AlSb", "space_group": "F-43m", "property": "how much a point defect lowers the lattice thermal conductivity", "of": {"defect": "a vacancy on Sb's site", "site": "4c (0.25, 0.25, 0.25)", "charge": 3, "unpaired_electrons": 0, "masses_amu": {"Sb": 121.8}, "1e20_per_cm3_as_percent_of_the_atoms": 0.3}, "series": ["Defects on Sb's site in AlSb, at a charge of +3, as scatterers of heat", "A vacancy on Sb's site in AlSb, at each charge, as a scatterer of heat", "A vacancy on Sb's site in different crystals, at a charge of +3, as a scatterer of heat"], "method": {"programs": "VASP 6.6.1 for the forces, phono3py 4.13 for three-phonon scattering and the Boltzmann equation, FourPhonon 1.3 for four-phonon scattering, and our own scripts for the sum over the three lowest branches, isotope scattering (by Tamura's formula), relaxations, force constants and T-matrix", "steps": ["The defect was relaxed in r²SCAN from only 3 starting structures, which ended within 0.01 eV of each other, and the lowest was kept, so a lower structure may have been missed. Its charge and spin were chosen to give a closed shell, and we haven't checked that this charge is the stable one at any Fermi level.", "It was relaxed in r²SCAN in supercells of 64 and 216 sites, and from r²SCAN's structure in HSE06 and in PBEsol in 64, each at that method's own lattice constants, in a uniform background charge. Since one k-point can distort a defect in the small supercell, r²SCAN relaxed it there with 4 symmetric ones, and the force that one alone then leaves was taken out of the other two methods' relaxations. Its distances and stretching constants are given for the large supercell in r²SCAN, and for the small one in the other two.", "In each of those, force constants were calculated for the first neighbours of the vacant site, and for any far-moved or spin-bearing atoms and their neighbours, by moves of ±0.02 Å, with symmetry used for equivalent atoms. HSE06 and PBEsol take the change from the small supercell to the large one from r²SCAN. Further out, to about 12 Å, the change in the force constants comes from the defect's strain and the pure crystal's third-order constants.", "Each phonon's rate of scattering is the T-matrix's, which holds to all orders for one defect in an endless crystal (after Mingo and others, 2010). It's averaged over the defect's orientations, multiplied by the concentration, and added to the phonon's other rates. A rate that is given for a frequency is a weighted mean over the phonons within about 12% of it, each scaled to it as the fourth power (or within about 20% and as the square, for the pure crystal's). So near a sharp resonance it can be far from the rate at that very frequency. Mass and bonds interfere, so their separate parts don't add up to the whole. A resonance here is a frequency at which one scattering channel's phase shift rises through an odd multiple of π/2, where that channel scatters as strongly as it can. It may be sharp or very broad, and is counted only if the shift goes on by at least 0.1π before it falls back. The shifts are found with the crystal's spectrum smoothed over about 0.2% of its highest frequency, so a resonance that needs a sharper feature of that spectrum, such as a flat band's edge, isn't counted. In 200 tests on coarser grids of frequencies and wavevectors, 96% gave the same result within 3%. In the others the lowest resonance moved by up to 60%, or was found on only one grid.", "The pure crystal was relaxed in each method, at 0 K and with no thermal expansion. HSE06's was relaxed in r²SCAN with the hybrid's change in the forces and stress added, as found in a supercell of 64 atoms.", "Its harmonic force constants come from moving each atom by ±0.02 Å, in r²SCAN in a supercell of 216 atoms. HSE06's and PBEsol's are those, plus the method's own difference from r²SCAN in 64 atoms. Each supercell has one k-point, away from Γ, and a cutoff of 420 eV. The dipoles' long-range part has VASP's Born charges in PBEsol, and the electronic permittivity in r²SCAN from our DFT code. It's multiplied by 1.05 in HSE06 and 0.91 in PBEsol, as fitted to their distant force constants.", "Its third- and fourth-order constants were fitted to the forces in small, randomly shaken supercells, in r²SCAN and in PBEsol. HSE06 has no fit of its own. It takes r²SCAN's, with the third order multiplied by 1.04, the ratio of the two methods' cubic forces in one shaken supercell.", "The conductivity is the lattice's alone, with three-phonon, four-phonon and natural isotope scattering, and is a mean over directions unless one is named. Relaxation times were summed over a mesh of 29,791 wavevectors, except in the three lowest branches, which our own script summed over 6,000 distinct ones that crowd towards Γ. There the three- and four-phonon rates are interpolated, with the three-phonon ones near Γ calculated on meshes two and four times as fine. For longer waves than were calculated, both are taken to fall as the square of the frequency. What the full solution of the Boltzmann equation adds to the relaxation times' result was taken from a mesh of 9,261 wavevectors, and the tunnelling between branches was added."], "known_error": "This method missed our pass mark against measurements at 300 K. For 11 impurities that give few free carriers, r²SCAN's added thermal resistivity is typically off by a factor of 1.6, either way, where the mark was 1.5. The worst three are off by 2.5 to 3, and the conductivity itself typically by 22%. Of 21 pairs of their samples that differ clearly, 15 are in the right order. A twelfth impurity gave no result. It's much worse for dopants that give free carriers. For five in Si, 3C-SiC and GaN, the measured added resistivity is typically four times r²SCAN's, and can be far more, probably because the carriers' own scattering is left out. So these values aren't those of a crystal with that many free carriers. The change in the force constants is cut off beyond the nearest atoms, in every method alike. Against r²SCAN's own forces for a frozen sound wave, on ten dopants, that put the bonds' part of the scattering off by about 10% in the middle of the acoustic band, and by a typical factor of 1.5 (2.7 at worst) at the lowest frequencies tested, either way. Against published calculations of 12 defects, r²SCAN's added resistivity is within 40% for nine. For three shallow dopants it's about two to four times smaller than theirs, which we haven't explained."}, "results": {"r²SCAN": {"mean_conductivity_at_300_K_without_free_carriers_W_per_m_K": {"pure": 62.6, "1e17 per cm³": 62.1, "1e18 per cm³": 58.0, "1e19 per cm³": 37.7, "1e20 per cm³": 12.7, "1e21 per cm³": 3.59}, "defects_per_cm3_that_lower_it_by": {"a tenth": 1.4e+18, "half": 1.6e+19}, "with_1e20_defects_per_cm3": {"fall_at_300_K_percent": 80, "added_thermal_resistivity_at_300_K_m_K_per_kW": 62, "other_conductivities_W_per_m_K": {"at 200 K": {"pure": 104, "with_defects": 16.1}, "at 400 K": {"pure": 42.9, "with_defects": 10.9}, "at 600 K": {"pure": 25.1, "with_defects": 8.61}, "with boundaries that limit free paths to 20 nm, at 300 K": {"pure": 6.33, "with_defects": 3.14}, "with boundaries that limit free paths to 100 nm, at 300 K": {"pure": 17.9, "with_defects": 5.14}, "with boundaries that limit free paths to 1000 nm, at 300 K": {"pure": 42.6, "with_defects": 7.8}}, "below_which_half_of_the_heat_is_carried_by_relaxation_times_at_300_K": {"frequency_THz": {"pure": 1.9}, "free_path_nm": {"pure": 350}}, "mean_scattering_rates_of_phonons_at_300_K_per_ns": {"0.5 THz": {"in_the_pure_crystal": 1.5}, "1 THz": {"in_the_pure_crystal": 2.8}, "1.5 THz": {"in_the_pure_crystal": 8.6}, "2 THz": {"in_the_pure_crystal": 19}}}, "lowest_resonance": {"frequency_THz": 3.6}, "the_neighbours_of_the_empty_site": [{"to": "4 Al", "distance_Å": 3.29}], "Sb's_neighbours_in_the_pure_crystal": [{"to": "4 Al", "distance_Å": 2.68, "stretching_constant_eV_per_Å2": 5.0}]}, "PBEsol": {"mean_conductivity_at_300_K_without_free_carriers_W_per_m_K": {"pure": 40.7, "1e17 per cm³": 40.4, "1e18 per cm³": 38.4, "1e19 per cm³": 27.4, "1e20 per cm³": 10.7, "1e21 per cm³": 3.16}, "defects_per_cm3_that_lower_it_by": {"a tenth": 1.9e+18, "half": 2.5e+19}, "with_1e20_defects_per_cm3": {"fall_at_300_K_percent": 74, "added_thermal_resistivity_at_300_K_m_K_per_kW": 69, "other_conductivities_W_per_m_K": {"at 200 K": {"pure": 68.7, "with_defects": 13.7}, "at 400 K": {"pure": 28.0, "with_defects": 9.0}, "at 600 K": {"pure": 16.6, "with_defects": 6.94}, "with boundaries that limit free paths to 20 nm, at 300 K": {"pure": 5.02, "with_defects": 2.68}, "with boundaries that limit free paths to 100 nm, at 300 K": {"pure": 12.2, "with_defects": 4.29}, "with boundaries that limit free paths to 1000 nm, at 300 K": {"pure": 25.9, "with_defects": 6.51}}, "below_which_half_of_the_heat_is_carried_by_relaxation_times_at_300_K": {"frequency_THz": {"pure": 1.3}, "free_path_nm": {"pure": 400}}, "mean_scattering_rates_of_phonons_at_300_K_per_ns": {"0.5 THz": {"in_the_pure_crystal": 1.7}, "1 THz": {"in_the_pure_crystal": 3.1}, "1.5 THz": {"in_the_pure_crystal": 17}, "2 THz": {"in_the_pure_crystal": 35}, "3 THz": {"in_the_pure_crystal": 35}}}, "lowest_resonance": {"frequency_THz": 3.3}, "the_neighbours_of_the_empty_site": [{"to": "4 Al", "distance_Å": 3.28}], "Sb's_neighbours_in_the_pure_crystal": [{"to": "4 Al", "distance_Å": 2.67, "stretching_constant_eV_per_Å2": 5.0}]}}, "structure": {"host": {"cell_in_Å": {"r²SCAN": {"a": 6.184}, "PBEsol": {"a": 6.169}}, "sites_in_r²SCAN": [["Al", "4a", 0.0, 0.0, 0.0], ["Sb", "4c", 0.25, 0.25, 0.25]], "starting_structure": "a measured one from the Crystallography Open Database"}, "nearby_atoms_in_r²SCAN_in_Å_from_the_empty_site_with_x_along_a_and_y_in_the_plane_of_a_and_b": [["Al", -1.9, -1.9, -1.9], ["Al", 1.9, 1.9, -1.9], ["Al", 1.9, -1.9, 1.9], ["Al", -1.9, 1.9, 1.9], ["Sb", 3.13, 3.13, 0.05], ["Sb", -3.13, -3.13, 0.05], ["Sb", -3.13, 0.05, -3.13], ["Sb", -0.05, 3.13, -3.13], ["Sb", 3.13, 0.05, 3.13], ["Sb", -0.05, -3.13, 3.13], ["Sb", 3.13, -3.13, -0.05], ["Sb", 0.05, -3.13, -3.13], ["Sb", 3.13, -0.05, -3.13], ["Sb", -3.13, 3.13, -0.05], ["Sb", -3.13, -0.05, 3.13], ["Sb", 0.05, 3.13, 3.13]]}, "notes": {"on all the methods": ["These values are for this defect alone, spread at random, with no clusters or precipitates. The higher concentrations may be far more than the crystal can dissolve.", "A charged defect comes with free carriers or with other defects that balance its charge, and their own scattering is left out, as is any heat that carriers conduct. For a shallow dopant, the free carriers can scatter more than the dopant does.", "The charge's pull on the ions is included only within the supercell. In 16 tests in r²SCAN, carrying it on to 11 Å by Coulomb's law typically raised the added resistivity by about 10% (from −4 to +21%), so it's probably a little low here, unless other charges screen that pull. The rates at the lowest frequencies typically rose by half, and at most nearly threefold, while some others fell. In 56 more tests it moved the lowest resonance by over 10% in about a tenth, and at most by a factor of two.", "In r²SCAN the defect has less symmetry in the small supercell than in the large one. So where HSE06 and PBEsol split neighbours or stiffnesses that are alike in r²SCAN, that's probably their small supercell's doing.", "Spin–orbit coupling is left out.", "In r²SCAN, the added resistivity at 1e20 per cm³ changes by 1.7% without the finest mesh of wavevectors, by relaxation times.", "The pure crystal's own force constants and scattering rates were calculated once beforehand, in 218 core-hours, which the runs below leave out.", "VASP prints its BRMIX warning once in a charged cell's first, rough run, since that starts from neutral atoms' density. That one is harmless."], "on r²SCAN": ["Left free, it lost some of the symmetry of r²SCAN's structure in the small supercell, but gained only 4 meV by that. The single k-point lacks that symmetry too and is the likely cause, so it was relaxed again with the symmetry held, and that is the structure used."], "on PBEsol": ["Left free, it lost some of the symmetry of r²SCAN's structure in the small supercell, but gained only 2 meV by that. The single k-point lacks that symmetry too and is the likely cause, so it was relaxed again with the symmetry held, and that is the structure used."]}, "run_times": ["r²SCAN relaxation in VASP, 16 runs (63 to 215 atoms): 193 to 1,909 s each on 32 vCPUs (AMD EPYC, Intel Xeon).", "r²SCAN relaxation in VASP (63 atoms): 63 s on 16 vCPUs (AMD EPYC).", "r²SCAN force constants in VASP (63 atoms): 547 s on 16 vCPUs (AMD EPYC).", "the change in the force constants, and the supercell's stability, 4 runs: 2 to 3 s each on 4 vCPUs (AMD EPYC, Intel Xeon).", "r²SCAN force constants in VASP, 2 runs (215 atoms): 2,186 to 2,622 s each on 32 vCPUs (AMD EPYC).", "the T-matrix, and the Boltzmann equation in phono3py, 3 runs: 316 to 448 s each on 16 vCPUs (AMD EPYC).", "the scattering's phase shifts, for any resonances, 3 runs: 76 to 105 s each on 16 vCPUs (AMD EPYC).", "HSE06 relaxation in VASP (63 atoms): 579 s on 16 vCPUs (AMD EPYC).", "HSE06 force constants in VASP (63 atoms): 1,225 s on 16 vCPUs (Intel Xeon).", "PBEsol relaxation in VASP, 2 runs (63 atoms): 76 to 115 s each on 16 vCPUs (AMD EPYC).", "PBEsol force constants in VASP (63 atoms): 219 s on 16 vCPUs (AMD EPYC)."]}